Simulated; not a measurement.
{"formula": "Ba2CoB6O12", "space_group": "R-3", "property": "surface energy and band edges", "of": {"face": "(0 1 -1 2)", "termination": "O (out of BO), with Ba at 0.89 Å, B (out of BO) at 0.98 Å and O at 1.28 Å beneath it as cut"}, "method": {"name": "r²SCAN+U (U = 2.3 eV on Co) on a slab, with HSE06 for the band edges that are marked so", "program": "dft", "known_error": "Magnets with a gap are untested, and on ten faces of other crystals ionisation energies were on average 0.8 eV too low in r²SCAN and 0.4 eV off in HSE06, and up to 1.7 and 1.1 too low. No slab in those tests had a U."}, "notes": ["The slab was started in the crystal's magnetic order, and no other was tried at the face.", "The band edges are the crystal's own, and leave out the face's states in the gap.", "The moments are sizes, for each element's outermost atoms, however deep those lie. Each is within a sphere whose radius is about 0.4 of its atom's shortest bond, so a change in that bond at the face changes the value by that alone.", "The cut isn't flat, but goes round some atoms.", "The cut breaks 12.3 Ba–O (2.74 to 2.89 Å) and 4.1 Co–O (2.15 Å) bonds per nm², for the two new faces together.", "In the slab's middle, the orbitals that have a U started from the crystal's own filling. Near its faces they went on from a thinner slab's, which had started from that too. The free atoms were slightly shaken. The outer ions' other fillings weren't searched, and one may lie lower.", "The slab is bare and stoichiometric. A learned potential (PET-OMat) chose its cut and starting positions, from which r²SCAN+U relaxed it, with its middle held. A reconstruction may have been missed.", "The remaining notes are on the crystal's structure and ground state.", "In our tests on oxides, the gap in r²SCAN with a U missed measured ones by 0.5 eV on average, and was about as often too wide as too narrow.", "r²SCAN+U can choose the wrong magnetic order, or give one to a crystal that really has none."], "caution": "Some of these results are doubtful; see the notes after them.", "values": {"surface_energy_J_per_m2": 0.59, "ionisation_energy_eV": 5.81, "electron_affinity_eV": 1.92, "ionisation_energy_hse06_eV": 6.3, "electron_affinity_hse06_eV": 1.32, "gap_at_face_eV": 3.68, "empty_surface_states_below_conduction_bottom_eV": 0.21, "tensile_surface_stress_averaged_over_directions_N_per_m": 1.2, "outer_atoms_move_out_from_slab_middle_A": {"O": -0.02}, "moment_within_spheres_of_topmost_atoms_μB": {"Co": 2.58}, "their_moment_within_spheres_in_the_crystal_μB": {"Co": 2.67}}, "structure": {"cell": {"a": 7.083, "c": 16.632}, "sites": [["Ba", "6c", 0, 0, 0.2105], ["Co", "3a", 0, 0, 0], ["B", "18f", 0.0551, 0.2238, 0.5888], ["O", "18f", 0.0031, 0.7644, 0.0802], ["O", "18f", 0.0522, 0.2149, 0.4107]], "relaxed_in": "r²SCAN+U (U = 2.3 eV on Co)", "starting_structure": "a measured one from the Crystallography Open Database", "slab": {"atoms": 105, "thickness_A": 24.7, "surface_cell": {"a": 6.87, "b": 7.09, "gamma": 90.0}}}, "ground_state": {"method": "r²SCAN+U", "program": "dft", "energy_above_hull_meV_per_atom": 6, "magnetic_order": "ferromagnetic", "kind_of_order_is_decided_in_this_method": false}, "notes_on_the_results": {"notes": ["In HSE06 the crystal and the slab may have their open shells in different states, so its band edges are less sure.", "The remaining notes are on the crystal's structure and ground state.", "The magnetic order is undecided, since the lowest states are too close to rank with confidence."]}, "run_times": {"this_property": ["The learned potential PET-OMat, first guess at the structure, which DFT may not use (21 atoms): 16 s on 4 vCPUs (AMD EPYC).", "The learned potential PET-OMat, screening and relaxations of candidate slabs, 4 runs: from 89 s (at most 96 atoms, 1 face) to 7.2 min (at most 200 atoms, 5 faces) on 16 vCPUs, summing to 19 min.", "r²SCAN+U relaxation in a fixed cell, 9 runs (spin-polarised): from 23 s (21 atoms, 45 k-points, 5 steps) to 8.2 min (84 atoms, 6 k-points, cell with vacuum, 9 steps) on 16 vCPUs (AMD EPYC), summing to 36 min.", "r²SCAN+U single point, 11 runs (spin-polarised): from 11 s (21 atoms, 45 k-points) to 2.4 min (126 atoms, 6 k-points, cell with vacuum) on 16 vCPUs (AMD EPYC), summing to 11 min.", "r²SCAN+U single point with band energies, 3 runs (spin-polarised, cell with vacuum): from 4.7 min (105 atoms, 9 k-points, bands at 20 k-points) to 6.9 min (126 atoms, 6 k-points, bands at 17 k-points) on 16 vCPUs (AMD EPYC), summing to 17 min.", "r²SCAN+U single point with band energies (21 atoms, 3×3×3 k-mesh, bands at 1 k-point, spin-polarised): 10 s on 4 vCPUs (AMD EPYC).", "HSE06 single point with band energies (21 atoms, 3×3×3 k-mesh, bands at 2 k-points, spin-polarised): 60 s on 16 vCPUs (AMD EPYC).", "HSE06 single point, 2 runs (spin-polarised, cell with vacuum): 62 min (84 atoms, 2 k-points) and 1.7 h (63 atoms, 4 k-points) on 16 vCPUs (AMD EPYC).", "Together these used 66 vCPU-hours.", "These runs were for 3 cuts of its faces together."]}}